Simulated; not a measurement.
{"formula": "Rh2AuGa2", "space_group": "P4/mbm", "property": "Mössbauer parameters", "of": {"nucleus": "197Au"}, "method": {"name": "r²SCAN", "program": "dft", "known_error": "Those of linear gold(I) were 11 to 38% too small, and those of square-planar gold(III) up to 1.9 mm/s off, most of all where the measured one is near zero."}, "notes": ["Spin–orbit coupling is left out, which can move the gradients at and beside Au. In our tests it moved some heavy elements' by next to nothing, and Bi's in Bi₂Se₃ by over half."], "structure": {"cell": {"a": 7.124, "c": 2.908}, "sites": [["Rh", "4g", 0.1513, 0.6513, 0], ["Au", "2b", 0, 0, 0.5], ["Ga", "4h", 0.3559, 0.8559, 0.5]], "relaxed_in": "r²SCAN", "starting_structure": "a calculated one from the Alexandria database"}, "values": {"sites": {"Au": {"isomer_shift_mm_per_s": null, "quadrupole_splitting_mm_per_s": 0.06, "Vzz_1e21_V_per_m2": 0.61, "asymmetry": 0, "Vzz_axis": "along c (towards a neighbouring Au)"}}}, "ground_state": {"method": "r²SCAN", "program": "dft", "energy_above_hull_meV_per_atom": 106, "magnetic_order": "none"}, "notes_on_the_results": {"notes": ["The parameters are for atoms at rest. Velocities are for the γ ray of 77.3 keV. The splitting has the sign of eQVzz, for the ground level's tabulated quadrupole moment Q of +547 mb (Stone, IAEA, INDC(NDS)-0833, 2021).", "At Au the isomer shift comes out as −0.83 mm/s.", "By Löwdin's projections in the DFT code, Au's d orbitals hold 9.67 electrons, and dxy + dx²−y² − (dxz + dyz)/2 − dz² is −0.08, with z along the axis of Vzz. These counts move charge from anions to cations, so they compare only between sites with like neighbours, and to about 0.03 electron. A positive imbalance makes Vzz more positive, but uneven p orbitals, which aren't counted, often outweigh it.", "The isomer shift is against a source in Pt, from the density at the nucleus by a straight line that is fitted to the measured shifts of 12 sites. It misses those by nearly a fifth of their range, so the shift isn't given as a value."]}, "run_times": {"this_property": ["r²SCAN single point with electric field gradients (10 atoms, 2,560 k-points): 1.9 min on 4 vCPUs (Intel Xeon).", "r²SCAN single point with electric field gradients on a coarser k-mesh as a check (10 atoms, 1,274 k-points): 40 s on 4 vCPUs (Intel Xeon).", "r²SCAN single point (10 atoms, 576 k-points): 63 s on 4 vCPUs (Intel Xeon).", "Together these used 15 vCPU-minutes."]}}